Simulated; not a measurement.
{"formula": "BiIrCl6", "space_group": "C2", "property": "effective masses", "method": {"name": "r²SCAN+rVV10 without spin–orbit coupling or phonons, as the bare bands' conductivity masses, averaged over each edge's carriers at 300 K", "program": "The DFT code and BoltzTraP2 26.3.1", "known_error": "We have no test on the edges of a gap that may lie between d levels, whose masses depend strongly on the functional."}, "notes": ["The layers lie in the ab plane.", "A carrier's mass is the harmonic mean over directions.", "The distance to the next band is the least at one k-point, among the states within 0.1 eV of the edge.", "Spin–orbit coupling on its heavy atoms can change the masses markedly.", "Coordinates of k are in the reciprocal axes of the conventional cell.", "The remaining notes are on the crystal's structure and ground state.", "Without spin–orbit coupling, the gap in r²SCAN+rVV10 of a compound of Pb, Bi or Po can be far wider than the real one, as it is in PbTe and Bi₂Te₃.", "With spin–orbit coupling a gap in r²SCAN+rVV10 is usually too narrow, so it needn't be nearer the real one than the gap without."], "values": {"electron_mass_mₑ": 1.8, "electron_masses_by_direction_mₑ": {"at 11° from [101]": 0.98, "along b": 2.8, "at 7° from [10−1]": 3.8}, "electron_mass_within_layers_mₑ": 2.6, "electron_density_of_states_mass_mₑ": 2.1, "effective_density_of_conduction_states_at_300_K_per_cm3": 7.6e+19, "conduction_bottom_at": "zone-boundary point k = (0, 1, 0.5)", "distance_to_the_next_conduction_band_eV": 0.31, "hole_mass_mₑ": 3.0, "hole_masses_by_direction_mₑ": {"at 16° from the normal to the ab plane": 2.2, "at 16° from a": 2.9, "along b": 4.8}, "hole_mass_within_layers_mₑ": 3.6, "hole_density_of_states_mass_mₑ": 5.3, "effective_density_of_valence_states_at_300_K_per_cm3": 3e+20, "valence_top_at": "zone-boundary point k = (0, 0, 0.5)", "distance_to_the_next_valence_band_eV": 0.35}, "structure": {"cell": {"a": 6.519, "b": 11.321, "c": 6.152, "beta": 110.72}, "sites": [["Bi", "2a", 0, 0, 0], ["Ir", "2a", 0, 0.3318, 0], ["Cl", "4c", 0.2179, 0.3291, 0.7655], ["Cl", "4c", 0.2236, 0.4785, 0.2448], ["Cl", "4c", 0.2278, 0.1879, 0.2484]], "relaxed_in": "r²SCAN+rVV10", "starting_structure": "a calculated one from the Open Quantum Materials Database"}, "ground_state": {"method": "r²SCAN+rVV10", "program": "dft", "energy_above_hull_meV_per_atom": 40, "magnetic_order": "none"}, "run_times": {"this_property": ["r²SCAN+rVV10 single point with band energies, 5 runs (8 atoms, 40 k-points): from 9 s (bands at 84 k-points) to 36 s (bands at 320 k-points) on 16 vCPUs (Intel Xeon), summing to 1.7 min.", "BoltzTraP2, band interpolation and Boltzmann transport (8 atoms, 4 bands, 488 irreducible k-points): 9 s on 4 vCPUs (AMD EPYC).", "Together these used 28 vCPU-minutes."]}}